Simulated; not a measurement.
{"formula": "Rb2LaNpS4", "space_group": "P2/m", "property": "effective masses", "method": {"name": "r²SCAN+rVV10 without spin–orbit coupling or phonons, as the bare bands' conductivity masses, averaged over each edge's carriers at 300 K", "program": "The DFT code and BoltzTraP2 26.3.1"}, "notes": ["A carrier's mass is the harmonic mean over directions.", "The distance to the next band is the least at one k-point, among the states within 0.1 eV of the edge.", "The moments are held in their order, which a real crystal may have lost at 300 K. Another order, even of nearly the same energy, can halve or double a heavy mass.", "Values are capped at 50 mₑ. A heavier mass is only rough, and the interpolation's noise can make it far too light.", "In reality an actinide's 5f bands are much changed by spin–orbit coupling and by correlation, which are left out, so the figures for any edge that is made of them are only a rough guide.", "The remaining notes are on the crystal's structure and ground state.", "A partly filled 5f shell has several states in r²SCAN, and a calculation can end in one that is up to 0.1 eV per atom above the lowest, with another gap and another ranking of the magnetic orders.", "The ground state's moments on neptunium are the spins alone, without the orbital moments that spin–orbit coupling brings. The real moments on neptunium, and their order, may be quite different, or they may vanish.", "r²SCAN puts the filled 5f levels of neptunium too high and the empty ones too low, so the real gap may be much wider than r²SCAN's.", "The ground state's two gaps alone don't show whether spin–orbit coupling has inverted the bands.", "With spin–orbit coupling a gap in r²SCAN+rVV10 is usually too narrow, unless the bands are inverted, so it needn't be nearer the real one than the gap without.", "r²SCAN+rVV10 can choose the wrong magnetic order, or give one to a crystal that really has none."], "caution": "Some of these results are doubtful; see the notes after them.", "structure": {"cell": {"a": 7.335, "b": 4.231, "c": 7.995, "beta": 107.72}, "sites": [["Rb", "1a", 0, 0, 0], ["Rb", "1e", 0.5, 0.5, 0], ["La", "1f", 0, 0.5, 0.5], ["Np", "1g", 0.5, 0, 0.5], ["S", "2m", 0.2392, 0, 0.7006], ["S", "2n", 0.2724, 0.5, 0.3015]], "relaxed_in": "r²SCAN+rVV10", "starting_structure": "a calculated one from the Alexandria database"}, "values": {"electron_mass_mₑ": 0.74, "electron_masses_by_direction_mₑ": {"at 7° from [101]": 0.62, "along b": 0.64, "at 2° from [10−1]": 1.1}, "electron_density_of_states_mass_mₑ": 1.2, "effective_density_of_conduction_states_at_300_K_per_cm3": 3.3e+19, "distance_to_the_next_conduction_band_of_its_spin_eV": 0.02, "hole_mass_mₑ": 3.3, "hole_masses_by_direction_mₑ": {"along b": 1.7, "along [101]": 3.0, "at 5° from [10−1]": "over 50"}, "hole_density_of_states_mass_mₑ": 3.3, "effective_density_of_valence_states_at_300_K_per_cm3": 1.5e+20, "distance_to_the_next_valence_band_of_its_spin_eV": 0.25}, "ground_state": {"method": "r²SCAN+rVV10", "program": "dft", "energy_above_hull_meV_per_atom": 1, "magnetic_order": "antiferromagnetic", "kind_of_order_is_decided_in_this_method": false}, "notes_on_the_results": {"notes": ["Spin–orbit coupling, which is left out, takes much of r²SCAN+rVV10's gap, so the real masses may be far from these, and even several times lighter.", "Holes: 1.71 mₑ along b, 3.04 along [101] and 660 at 5° from [10−1], with a harmonic mean of 3.27. Their density-of-states mass, with all bands and valleys, is 3.26 mₑ. At the edge's own wavevector, the next band of its spin lies 0.33 eV lower. Among the states within 0.1 eV of the edge, that vertical distance falls to about 0.25 eV.", "The gap of these bands, 0.93 eV, is well under HSE06's, 1.71, so their edges may be other states than the real ones, or have other shapes.", "The magnetic cell is twice as large as the crystal's primitive cell. That folds the bands, so the next band can be the same one, brought from another wavevector.", "The remaining notes are on the crystal's structure and ground state.", "The magnetic order is undecided, since the lowest states are too close to rank with confidence.", "The gap depends on the order: in r²SCAN+rVV10 and on the same k-points, another state, with a net moment of 4.0 μB per formula unit, has a gap that is 0.11 eV narrower."], "on_the_method": {"known_error": "We have no test on magnets or on bands as narrow as its holes', whose masses depend strongly on the functional, and whose real carriers often hop as small polarons."}}, "run_times": {"this_property": ["r²SCAN+rVV10 single point with band energies, 6 runs (16 atoms, 84 k-points, spin-polarised): from 42 s (bands at 7 k-points) to 4.0 min (bands at 252 k-points) on 16 vCPUs, summing to 14 min.", "BoltzTraP2, band interpolation and Boltzmann transport (16 atoms, 12 bands, 522 irreducible k-points): 16 s on 4 vCPUs (AMD EPYC).", "Together these used 3.6 vCPU-hours."]}}